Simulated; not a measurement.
{"formula": "Tl2U3OsO12", "space_group": "Cm", "property": "Mössbauer parameters", "of": {"nucleus": "189Os"}, "method": {"name": "r²SCAN", "program": "dft", "known_error": "These runs use the DFT code's usual PAW data, as the ground state did."}, "notes": ["The parameters are for atoms at rest. Velocities are for the γ ray of 36.2 keV. The coupling is eQVzz, for the ground level's tabulated quadrupole moment Q of +860 mb (Stone, IAEA, INDC(NDS)-0833, 2021).", "The hyperfine field rests on the calculated magnetic order, leaves out its orbital and dipolar parts, which can be as large, and isn't given as a value. It has hardly been tested at this nucleus, and may be several times off.", "The isomer shift is against a source of ¹⁸⁹Ir, from the density at the nucleus by a straight line that is fitted to the measured shifts of 5 sites. So few sites, none of them in an alloy, make the known error itself unsure, and three of them are complex ions, which we calculated in salts of our own choice. We haven't compared this nucleus's calculated couplings with measured ones.", "Spin–orbit coupling is left out, which can move the gradients at and beside Tl, U and Os. In our tests it moved some heavy elements' by next to nothing, and Bi's in Bi₂Se₃ by over half.", "The gradients are those of the magnetic state, whose order, uneven filling of the orbitals or slight distortion can give a site a gradient or an asymmetry that the structure's symmetry forbids.", "The gradient at Os depends on how its open d shell is filled, which spin–orbit coupling, left out here, can change. In our tests on four salts of Fe with nearly degenerate d orbitals, the splittings were mostly 1.6 to 3 times too large.", "The remaining notes are on the crystal's structure and ground state.", "A partly filled 5f shell has several states in r²SCAN, and a calculation can end in one that is up to 0.1 eV per atom above the lowest, with another gap and another ranking of the magnetic orders. An order of the 5f electrons can distort a crystal far more here than it really does: in our tests it strained a cubic one by 3.5%.", "The ground state's moments on uranium are the spins alone, without the orbital moments that spin–orbit coupling brings. The real moments on uranium, and their order, may be quite different, or they may vanish.", "Without a U, r²SCAN can turn an insulating oxide or halide with moments into a metal.", "The magnetic orders were compared without spin–orbit coupling, which is strong on Os, and can change which is lowest.", "r²SCAN can give a metal moments that are too large, or that the real one lacks, and can choose the wrong order."], "caution": "The crystal's structure or ground state is in some doubt; see the notes after the results.", "structure": {"cell": {"a": 13.074, "b": 7.848, "c": 7.649, "beta": 122.92}, "sites": [["Tl", "2a", 0, 0, 0], ["Tl", "2a", 0.2603, 0, 0.7153], ["U", "2a", 0.5643, 0, 0.686], ["U", "4b", 0.3131, 0.2514, 0.1908], ["Os", "2a", 0.5617, 0, 0.1844], ["O", "2a", 0.2407, 0, 0.1194], ["O", "2a", 0.5041, 0, 0.8892], ["O", "2a", 0.6143, 0, 0.4719], ["O", "2a", 0.885, 0, 0.2422], ["O", "4b", 0.1758, 0.3212, 0.2366], ["O", "4b", 0.1919, 0.3121, 0.8683], ["O", "4b", 0.4353, 0.1845, 0.5071], ["O", "4b", 0.438, 0.1733, 0.1153]], "relaxed_in": "r²SCAN", "starting_structure": "a calculated one from the Alexandria database"}, "values": {"sites": {"Os": {"isomer_shift_mm_per_s": -0.28, "quadrupole_coupling_mm_per_s": 0.97, "Vzz_1e21_V_per_m2": 1.37, "asymmetry": 0.59, "Vzz_axis": "along a", "contact_hyperfine_field_T": null}}}, "ground_state": {"method": "r²SCAN", "program": "dft", "energy_above_hull_meV_per_atom": 52, "magnetic_order": "antiferromagnetic", "kind_of_order_is_decided_in_this_method": false}, "notes_on_the_results": {"notes": ["At Os the calculation gives a contact hyperfine field of size 102.1 T.", "By Löwdin's projections in the DFT code, Os's d orbitals hold 5.63 electrons, and dxy + dx²−y² − (dxz + dyz)/2 − dz² is −0.03, with z along the axis of Vzz. These counts move charge from anions to cations, so they compare only between sites with like neighbours, and to about 0.03 electron. A positive imbalance makes Vzz more positive, but uneven p orbitals, which aren't counted, often outweigh it.", "The remaining notes are on the crystal's structure and ground state.", "The crystal's relaxation began in space group R-3m with 18 atoms in the primitive cell, and didn't keep that symmetry.", "The magnetic order is undecided, since the lowest states are too close to rank with confidence.", "The ground state's Fermi level lies less than 0.1 eV above a gap of about 0.6 eV, with 2 electrons between them for every 36 atoms, and less than 0.1 eV below a gap of about 0.4 eV, with 2 holes between them for every 36 atoms. r²SCAN puts the filled 5f levels of uranium too high and the empty ones too low, which can close a gap."]}, "run_times": {"this_property": ["r²SCAN single point with electric field gradients (36 atoms, 160 k-points, spin-polarised): 6.3 min on 16 vCPUs (Intel Xeon).", "r²SCAN single point with electric field gradients on a coarser k-mesh as a check (36 atoms, 96 k-points, spin-polarised): 79 s on 16 vCPUs (Intel Xeon).", "r²SCAN single point (36 atoms, 160 k-points, spin-polarised): 6.4 min on 16 vCPUs (Intel Xeon).", "Together these used 3.7 vCPU-hours."]}}